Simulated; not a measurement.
{"series": "Selective deposition: HfCl₄ [hafnium tetrachloride] on each surface", "what_changes": "the surface", "about": "These values are gathered from the members' own records, and the series may have further members that aren't given here. A pair of members is compared in the methods that have both. The methods disagree on it if two put it in opposite orders, each by more than any stated margin, and it's otherwise too close to tell if one is within that margin. Signs are counted likewise. A percentage is null where the mean size is within the margin. Agreement between methods doesn't show that they're right.", "quantities": [{"quantity": "the whole molecule's adsorption energy, in eV", "methods_and_checks": ["Plane-wave PAW DFT on slabs in the DFT code. Learned potentials proposed the structures, r²SCAN+rVV10 converged them, and any other method is a single point on those. Energies have no zero-point terms. The fastest of the searched reactions is taken for each member, by transition-state theory at 250 °C and 10 Pa, so its sort can change along the series. No rate can exceed the gas's collisions with a site. A star marks what is bound to the surface, and an amorphous face is one small patch, whose sites may not be typical. A product can fall back until its by-product leaves, or until a further step uses it up, which is assumed to take a second. An H atom that splits off an arriving molecule on a metal is assumed not to return. This method's transition states missed our check against measurements: r²SCAN+rVV10 put 18 of 19, mostly of small molecules on silicon and metals, lower against the gas than experiments do, and was off by 0.38 eV on average (76% of their mean size, or 3.7 decades in a rate at 250 °C), and rev-vdW-DF2 by 0.30 eV (59%). A second check judged r²SCAN+rVV10's mean errors by pass marks that we fixed beforehand. Its measurements are mostly of small molecules, and its desorptions mostly of weakly bound ones, near 200 K. The 55 free-energy barriers to desorption from metals were 22% off, mostly too high, which passes, but is no better than guessing one value for all (rev-vdW-DF2 was 30% off, mostly too low, and misses). Without Au and Ag r²SCAN+rVV10's error is 32%, which would miss. The 31 on bare oxides and graphite were 18% off, which passes (rev-vdW-DF2 was 29% off, and misses). The 20 prefactors of desorption were 1.5 decades off, mostly too high, which only just passes, but is no better than guessing one value for all. The 16 free-energy barriers to a first reaction on metals were 26% off, mostly too low, which misses (rev-vdW-DF2 was 26% off, mostly too low, and misses). The 14 free-energy barriers to a layer's decomposition on metals were 51% off, mostly too high, which misses, and is no better than guessing one value for all (rev-vdW-DF2 was 50% off, and misses). The worst was four times too high, in a perfect layer that left its fragments no free site, and 3 more layers gave no value. The 10 chances that a precursor reacts at a collision were 4.2 decades off, too high in 8, which misses, and is no better than guessing one value for all (rev-vdW-DF2 was 4.0 decades off, too high in 8, and misses). About half of those references are our estimates from the dose that saturates a face, whereas the calculation is for its best site. The 12 chances that H₂ or CH₄ reacts at a collision with a metal were 1.6 decades off, too high in 12, which passes (rev-vdW-DF2 was 1.0 decades off, too high in 10, and passes). The 43 full layers' densities were 27% off, which misses. On metals the outcome was right for 42 of 43 molecules that react on heating, and 18 of 27 that leave whole, which misses. Another 5 of its slowest cases hadn't ended. No rate was checked for a precursor of Mo, Ru or Hf, on a native oxide, or for any precursor on a layer. These are calculated steps on ideal slabs, and no forecast of whether or where a film grows, even where the methods agree. A rule that we built on such steps called 22 of 50 published cases of selective deposition rightly (44%), where always saying “no selectivity” gets 25."], "members": [{"member": "4H-SiC(0001), with one H on each top Si atom", "r²SCAN+rVV10": -0.32, "rev-vdW-DF2": -0.31, "optB88-vdW": -0.44, "HSE06-D3(BJ)": -0.53, "ωB97M-V": -0.4}, {"member": "4H-SiC(0001), with one OH on each top Si atom", "r²SCAN+rVV10": -1.12, "rev-vdW-DF2": -0.83, "optB88-vdW": -1.06, "HSE06-D3(BJ)": -1.27, "ωB97M-V": -1.27}, {"member": "Co(0001), with a full layer of H in fcc hollows", "note": "A ligand's leaving with one of the face's H wasn't among the sorts that were searched, and its top might be lower.", "r²SCAN+rVV10": -0.48, "rev-vdW-DF2": -0.41, "optB88-vdW": -0.56}, {"member": "Cu(100), with half a layer of Cl in fourfold hollows (c(2×2))", "r²SCAN+rVV10": -0.45, "rev-vdW-DF2": -0.37, "optB88-vdW": -0.53}, {"member": "Cu₂O(100) with 5.6 bridging OH per nm² (a model of copper's native oxide)", "r²SCAN+rVV10": -1.81, "rev-vdW-DF2": -1.35, "optB88-vdW": -1.54, "HSE06-D3(BJ)": -1.92}, {"member": "Ge(100)-(2×1), with one H on each dimer atom", "note": "Our H-terminated Ge(100) is taken to keep all its H, but a dimer's loss of H₂ costs only 1.3 eV on average in r²SCAN+rVV10. So a hot face has some bare dimers, whose reactions are left out, and can outweigh those that are given.", "r²SCAN+rVV10": -0.56, "rev-vdW-DF2": -0.46, "optB88-vdW": -0.63, "HSE06-D3(BJ)": -0.79, "ωB97M-V": -0.67}, {"member": "Mo(110), with half a layer of O in threefold hollows (2×1)", "r²SCAN+rVV10": -2.45, "rev-vdW-DF2": -2.05, "optB88-vdW": -2.2}, {"member": "Ru(0001), with a full layer of H in fcc hollows", "note": "A ligand's leaving with one of the face's H wasn't among the sorts that were searched, and its top might be lower.", "r²SCAN+rVV10": -0.5, "rev-vdW-DF2": -0.4, "optB88-vdW": -0.54}, {"member": "Si(100)-(2×1), with one Cl on each dimer atom", "rev-vdW-DF2": -0.29, "optB88-vdW": -0.44, "HSE06-D3(BJ)": -0.44, "ωB97M-V": -0.38}, {"member": "Si(100)-(2×1), with one H on each dimer atom", "note": "Our H-terminated Si(100) is taken to keep all its H, but a dimer's loss of H₂ costs only 2.2 eV on average in r²SCAN+rVV10. So a hot face has some bare dimers, whose reactions are left out, and can outweigh those that are given.", "r²SCAN+rVV10": -0.46, "rev-vdW-DF2": -0.42, "optB88-vdW": -0.57, "HSE06-D3(BJ)": -0.69, "ωB97M-V": -0.58}, {"member": "Si(100)-(2×1), with one NH₂ and one H on each dimer, and every NH₂ on the same side of the row", "r²SCAN+rVV10": -1.83, "rev-vdW-DF2": -1.6, "optB88-vdW": -1.76, "HSE06-D3(BJ)": -2.0, "ωB97M-V": -2.06}, {"member": "Si(100)-(2×1), with one OH and one H on each dimer, and every OH on the same side of the row", "r²SCAN+rVV10": -1.25, "rev-vdW-DF2": -1.05, "optB88-vdW": -1.22, "HSE06-D3(BJ)": -1.36, "ωB97M-V": -1.44}, {"member": "Si(110), with one H on each top Si atom", "r²SCAN+rVV10": -0.37, "rev-vdW-DF2": -0.36, "optB88-vdW": -0.5, "HSE06-D3(BJ)": -0.53, "ωB97M-V": -0.46}, {"member": "Si₀.₅Ge₀.₅(100), with OH on each dimer's Si and H on its Ge, on alternate sides of the row", "r²SCAN+rVV10": -1.21, "rev-vdW-DF2": -1.05, "optB88-vdW": -1.22, "HSE06-D3(BJ)": -1.36, "ωB97M-V": -1.35}, {"member": "Si₀.₅Ge₀.₅(100)-(2×1), with one H on each dimer atom", "note": "Our H-terminated SiGe(100) is taken to keep all its H, but a dimer's loss of H₂ costs only 1.7 eV on average in r²SCAN+rVV10. So a hot face has some bare dimers, whose reactions are left out, and can outweigh those that are given.", "r²SCAN+rVV10": -0.51, "rev-vdW-DF2": -0.44, "optB88-vdW": -0.6, "HSE06-D3(BJ)": -0.74, "ωB97M-V": -0.63}, {"member": "TiN(111), with a full layer of F in the places of the next N", "r²SCAN+rVV10": -0.44, "rev-vdW-DF2": -0.34, "optB88-vdW": -0.52}, {"member": "TiN(111), with a full layer of NH in the places of the next N", "r²SCAN+rVV10": -1.57, "rev-vdW-DF2": -1.31, "optB88-vdW": -1.43}, {"member": "TiN(111), with a full layer of O in the places of the next N, and H on one O in three", "note": "One of the face's protons moved to, or well towards, another atom under the bound molecule. The binding includes that, and no barrier to it was searched for. Our oxidised TiN ends in a closed, ordered layer, in which each O is bonded to three Ti, with no terminal OH or open Ti. In r²SCAN+rVV10 at 250 °C, eight inhibitors reacted 3 to 26 decades more slowly on it than on our amorphous TiO₂, so a real, disordered oxide on TiN may be far more reactive.", "r²SCAN+rVV10": -1.36, "rev-vdW-DF2": -1.13, "optB88-vdW": -1.34}, {"member": "W(110), with half a layer of O in threefold hollows (2×1)", "r²SCAN+rVV10": -2.18, "rev-vdW-DF2": -1.76, "optB88-vdW": -1.82}, {"member": "a disordered RuO₂ layer on Ru(0001), with 3.8 OH per nm² (a model of ruthenium's native oxide)", "note": "In r²SCAN+rVV10 the sizes of the face's moments grow by 4 μB in all under the bound molecule, and the binding includes that change.", "r²SCAN+rVV10": -2.47, "rev-vdW-DF2": -1.64, "optB88-vdW": -1.91}, {"member": "aminated monoclinic HfO₂(001), with 3.8 bridging NH₂ and 3.8 bridging OH per nm²", "r²SCAN+rVV10": -2.4, "rev-vdW-DF2": -1.95, "optB88-vdW": -2.16, "HSE06-D3(BJ)": -2.65, "ωB97M-V": -2.6}, {"member": "amorphous Al₂O₃ with 7.2 F per nm²", "note": "The face has rearranged under the bound molecule, in that 1 of its Al–O bonds parted. The binding includes that, and no barrier to it was searched for.", "r²SCAN+rVV10": -1.58, "rev-vdW-DF2": -1.13, "optB88-vdW": -1.41, "HSE06-D3(BJ)": -1.68, "ωB97M-V": -1.74}, {"member": "amorphous Al₂O₃ with 7.2 OH per nm²", "note": "One of the face's protons moved to, or well towards, another atom under the bound molecule. The binding includes that, and no barrier to it was searched for.", "r²SCAN+rVV10": -2.61, "rev-vdW-DF2": -2.15, "optB88-vdW": -2.37, "HSE06-D3(BJ)": -2.77, "ωB97M-V": -2.84}, {"member": "amorphous HfO₂ with 6.7 F per nm²", "note": "The face has rearranged under the bound molecule, in that 1 of its Hf–F bonds parted. The binding includes that, and no barrier to it was searched for.", "r²SCAN+rVV10": -2.31, "rev-vdW-DF2": -1.75, "optB88-vdW": -2.01, "HSE06-D3(BJ)": -2.36, "ωB97M-V": -2.4}, {"member": "amorphous HfO₂ with 6.7 OH per nm²", "r²SCAN+rVV10": -2.85, "rev-vdW-DF2": -2.36, "optB88-vdW": -2.59, "HSE06-D3(BJ)": -3.03, "ωB97M-V": -3.01}, {"member": "amorphous InGaZnO₄ with 6.9 OH per nm²", "note": "The face has rearranged under the bound molecule, in that 3 of its Zn–O and 1 of its O–H bonds parted. The binding includes that, and no barrier to it was searched for. The bound molecule has a bond far longer than in the gas (Hf–Cl, by 23%), so it's only loosely called whole.", "r²SCAN+rVV10": -3.34, "rev-vdW-DF2": -2.81, "optB88-vdW": -3.08, "HSE06-D3(BJ)": -3.43, "ωB97M-V": -3.44}, {"member": "amorphous MoO₃ with 4.1 OH per nm² (a model of molybdenum's native oxide)", "note": "The face has rearranged under the bound molecule, in that 1 of its Mo–O and 1 of its O–H bonds parted. The binding includes that, and no barrier to it was searched for. D3's coefficients for Mo switch near these structures, by a step of about 0.18 eV for each such atom, so HSE06-D3(BJ)'s values are less sure.", "r²SCAN+rVV10": -1.42, "rev-vdW-DF2": -1.02, "optB88-vdW": -1.31, "HSE06-D3(BJ)": -1.11, "ωB97M-V": -1.25}, {"member": "amorphous SiO₂ with 4.1 F per nm²", "r²SCAN+rVV10": -0.62, "rev-vdW-DF2": -0.45, "optB88-vdW": -0.72, "HSE06-D3(BJ)": -0.74, "ωB97M-V": -0.67}, {"member": "amorphous SiO₂ with 4.1 OH per nm²", "r²SCAN+rVV10": -1.32, "rev-vdW-DF2": -1.03, "optB88-vdW": -1.28, "HSE06-D3(BJ)": -1.36, "ωB97M-V": -1.44}, {"member": "amorphous SiO₂ with 4.1 Si–CH₃ per nm²", "rev-vdW-DF2": -0.76, "optB88-vdW": -0.99, "HSE06-D3(BJ)": -1.05, "ωB97M-V": -1.07}, {"member": "amorphous Si₃N₄ with 4.3 F and 4.3 NH per nm²", "r²SCAN+rVV10": -0.98, "rev-vdW-DF2": -0.8, "optB88-vdW": -0.99, "HSE06-D3(BJ)": -1.17, "ωB97M-V": -1.08}, {"member": "amorphous Si₃N₄ with 4.3 NH₂ and 4.3 NH per nm²", "r²SCAN+rVV10": -2.08, "rev-vdW-DF2": -1.84, "optB88-vdW": -2.03, "HSE06-D3(BJ)": -2.35, "ωB97M-V": -2.29}, {"member": "amorphous Ta₂O₅ with 4.7 OH per nm²", "r²SCAN+rVV10": -2.21, "rev-vdW-DF2": -1.84, "optB88-vdW": -2.1, "HSE06-D3(BJ)": -2.33, "ωB97M-V": -2.36}, {"member": "amorphous TiO₂ with 4.1 OH per nm²", "r²SCAN+rVV10": -2.11, "rev-vdW-DF2": -1.74, "optB88-vdW": -1.96, "HSE06-D3(BJ)": -2.34, "ωB97M-V": -2.22}, {"member": "amorphous WO₃ with 4.1 OH per nm² (a model of tungsten's native oxide)", "note": "D3's coefficients for W switch near these structures, by a step of about 0.12 eV for each such atom, so HSE06-D3(BJ)'s values are less sure.", "r²SCAN+rVV10": -1.28, "rev-vdW-DF2": -1.02, "optB88-vdW": -1.22, "HSE06-D3(BJ)": -1.38, "ωB97M-V": -1.25}, {"member": "bare C54-TiSi₂(001)", "r²SCAN+rVV10": -3.52, "rev-vdW-DF2": -3.29, "optB88-vdW": -3.3}, {"member": "bare Co(0001)", "r²SCAN+rVV10": -2.2, "rev-vdW-DF2": -1.86, "optB88-vdW": -1.86}, {"member": "bare CoSi₂(111), ending in a Si–Co–Si trilayer", "r²SCAN+rVV10": -1.15, "rev-vdW-DF2": -0.79, "optB88-vdW": -0.77}, {"member": "bare Cu(100)", "r²SCAN+rVV10": -1.71, "rev-vdW-DF2": -1.09, "optB88-vdW": -1.16}, {"member": "bare Cu(110)", "r²SCAN+rVV10": -2.57, "rev-vdW-DF2": -1.79, "optB88-vdW": -1.75}, {"member": "bare Cu(111)", "r²SCAN+rVV10": -1.24, "rev-vdW-DF2": -0.72, "optB88-vdW": -0.78}, {"member": "bare Ir(111)", "r²SCAN+rVV10": -2.29, "rev-vdW-DF2": -1.74, "optB88-vdW": -1.71}, {"member": "bare Mo(110)", "r²SCAN+rVV10": -3.23, "rev-vdW-DF2": -2.88, "optB88-vdW": -2.82}, {"member": "bare NiAl(110)", "r²SCAN+rVV10": -1.55, "rev-vdW-DF2": -1.38, "optB88-vdW": -1.43}, {"member": "bare NiSi(010), in the setting Pnma, whose b is the shortest axis", "note": "The face has rearranged under the bound molecule, in that 2 of its Ni–Si and 1 of its Si–Si bonds parted. The binding includes that, and no barrier to it was searched for.", "r²SCAN+rVV10": -2.23, "rev-vdW-DF2": -1.68, "optB88-vdW": -1.62}, {"member": "bare Pt(111)", "r²SCAN+rVV10": -2.01, "rev-vdW-DF2": -1.49, "optB88-vdW": -1.52}, {"member": "bare Rh(111)", "r²SCAN+rVV10": -2.68, "rev-vdW-DF2": -2.13, "optB88-vdW": -2.13}, {"member": "bare Ru(0001)", "r²SCAN+rVV10": -2.91, "rev-vdW-DF2": -2.4, "optB88-vdW": -2.38}, {"member": "bare Ru(10-10)", "r²SCAN+rVV10": -4.35, "rev-vdW-DF2": -3.94, "optB88-vdW": -3.86}, {"member": "bare RuO₂(110)", "r²SCAN+rVV10": -3.3, "rev-vdW-DF2": -3.07, "optB88-vdW": -3.25}, {"member": "bare TiC(100)", "r²SCAN+rVV10": -2.83, "rev-vdW-DF2": -2.57, "optB88-vdW": -2.68}, {"member": "bare TiN(100)", "r²SCAN+rVV10": -3.68, "rev-vdW-DF2": -3.2, "optB88-vdW": -3.35}, {"member": "bare W(110)", "r²SCAN+rVV10": -3.09, "rev-vdW-DF2": -2.74, "optB88-vdW": -2.7}, {"member": "bare WC(0001), ending in W", "note": "The bound molecule has a bond far longer than in the gas (Hf–Cl, by 22%), so it's only loosely called whole. The search for poses also met a reacted state (HfCl₄ → HfCl₂* + Cl* + Cl*) at about -3.0 eV in r²SCAN+rVV10, below the bound molecule and every product on the surface that is given. No path to it is given, so the molecule may be held more firmly than these values and rates suggest.", "r²SCAN+rVV10": -2.61, "rev-vdW-DF2": -2.4, "optB88-vdW": -2.35}, {"member": "bare amorphous Al₂O₃", "r²SCAN+rVV10": -3.08, "rev-vdW-DF2": -2.72, "optB88-vdW": -2.88, "HSE06-D3(BJ)": -3.25, "ωB97M-V": -3.14}, {"member": "bare amorphous HfO₂", "note": "The bound molecule has a bond far longer than in the gas (Hf–Cl, by 22%), so it's only loosely called whole.", "r²SCAN+rVV10": -3.71, "rev-vdW-DF2": -3.18, "optB88-vdW": -3.41, "HSE06-D3(BJ)": -3.98, "ωB97M-V": -3.96}, {"member": "bare cubic TaN(100), distorted", "note": "Our TaN(100) has only three planes, which may be too few. ", "r²SCAN+rVV10": -4.22, "rev-vdW-DF2": -3.62, "optB88-vdW": -3.67}, {"member": "bare tetragonal W₂N(001), of the β-Mo₂N type", "r²SCAN+rVV10": -4.76, "rev-vdW-DF2": -4.01, "optB88-vdW": -3.96}, {"member": "bare β-Mo₂N(001)", "r²SCAN+rVV10": -4.08, "rev-vdW-DF2": -3.54, "optB88-vdW": -3.52}, {"member": "chlorinated monoclinic HfO₂(-111), with 2.3 terminal Cl and 6.9 bridging Cl per nm²", "r²SCAN+rVV10": -0.54, "rev-vdW-DF2": -0.44, "optB88-vdW": -0.61, "HSE06-D3(BJ)": -0.78, "ωB97M-V": -0.63}, {"member": "dried amorphous SiO₂, with strained, exposed Si and 1.4 free OH per nm²", "r²SCAN+rVV10": -1.23, "rev-vdW-DF2": -1.0, "optB88-vdW": -1.25, "HSE06-D3(BJ)": -1.35, "ωB97M-V": -1.3}, {"member": "hydroxylated hexagonal La₂O₃(0001), with 10.0 OH per nm²", "note": "The face has rearranged under the bound molecule, in that 1 of its La–O and 1 of its O–H bonds parted. The binding includes that, and no barrier to it was searched for.", "r²SCAN+rVV10": -3.93, "rev-vdW-DF2": -3.44, "optB88-vdW": -3.64, "HSE06-D3(BJ)": -4.25, "ωB97M-V": -4.02}, {"member": "hydroxylated monoclinic HfO₂(-111), with 2.3 terminal OH and 2.3 bridging OH per nm²", "r²SCAN+rVV10": -3.03, "rev-vdW-DF2": -2.48, "optB88-vdW": -2.67, "HSE06-D3(BJ)": -3.24, "ωB97M-V": -3.2}, {"member": "hydroxylated monoclinic ZrO₂(-111), with 4.5 bridging OH per nm²", "note": "The face has rearranged under the bound molecule, in that 1 of its Zr–O bonds parted. The binding includes that, and no barrier to it was searched for.", "r²SCAN+rVV10": -3.46, "rev-vdW-DF2": -2.94, "optB88-vdW": -3.14, "HSE06-D3(BJ)": -3.88, "ωB97M-V": -3.7}, {"member": "hydroxylated rutile SnO₂(110), with 4.7 terminal OH and 4.7 bridging OH per nm²", "r²SCAN+rVV10": -1.91, "rev-vdW-DF2": -1.42, "optB88-vdW": -1.66, "HSE06-D3(BJ)": -2.13, "ωB97M-V": -2.15}, {"member": "hydroxylated wurtzite ZnO(0001), with 5.6 bridging OH per nm²", "note": "The face has rearranged under the bound molecule, in that 7 of its Zn–O and 1 of its O–H bonds parted. The binding includes that, and no barrier to it was searched for.", "r²SCAN+rVV10": -3.83, "rev-vdW-DF2": -3.35, "optB88-vdW": -3.55, "HSE06-D3(BJ)": -4.12, "ωB97M-V": -3.83}, {"member": "methylated amorphous SiO₂ (a model of SiOCH), with 2.8 Si–CH₃ and 1.4 OH per nm²", "r²SCAN+rVV10": -0.98, "rev-vdW-DF2": -0.8, "optB88-vdW": -1.02, "HSE06-D3(BJ)": -1.08, "ωB97M-V": -1.1}, {"member": "wurtzite CoO(0001) with 5.7 bridging OH per nm² (a model of cobalt's native oxide)", "note": "The face has rearranged under the bound molecule, in that 2 of its Co–O and 1 of its O–H bonds parted. The binding includes that, and no barrier to it was searched for. On the cobalt oxide, rev-vdW-DF2 and optB88-vdW nearly close the slab's gap (to 0.1 and 0.2 eV, against 0.9 in r²SCAN+rVV10 and 2.6 in HSE06-D3(BJ)), so their values there deserve less trust. For two layers' loss by heat they put the products 0.4 to 1.1 eV (18 to 36%) below r²SCAN+rVV10's, where HSE06-D3(BJ) put them 0.3 eV above.", "r²SCAN+rVV10": -3.05, "rev-vdW-DF2": -2.68, "optB88-vdW": -2.9, "HSE06-D3(BJ)": -3.31}, {"member": "α-cristobalite SiO₂(101) with 4.9 Cl per nm²", "r²SCAN+rVV10": -0.37, "rev-vdW-DF2": -0.29, "optB88-vdW": -0.48, "HSE06-D3(BJ)": -0.5, "ωB97M-V": -0.44}, {"member": "α-cristobalite SiO₂(101) with 4.9 NH₂ per nm²", "r²SCAN+rVV10": -1.72, "rev-vdW-DF2": -1.43, "optB88-vdW": -1.67, "HSE06-D3(BJ)": -1.81, "ωB97M-V": -1.85}, {"member": "α-cristobalite SiO₂(101) with 4.9 OCH₃ per nm²", "r²SCAN+rVV10": -1.07, "rev-vdW-DF2": -0.74, "optB88-vdW": -1.04, "HSE06-D3(BJ)": -1.06, "ωB97M-V": -1.22}, {"member": "α-cristobalite SiO₂(101) with 4.9 Si–H per nm²", "r²SCAN+rVV10": -0.38, "optB88-vdW": -0.51, "HSE06-D3(BJ)": -0.55, "ωB97M-V": -0.45}, {"member": "α-cristobalite SiO₂(101) with 4.9 single silanols per nm²", "r²SCAN+rVV10": -1.19, "rev-vdW-DF2": -0.92, "optB88-vdW": -1.13, "HSE06-D3(BJ)": -1.22, "ωB97M-V": -1.25}, {"member": "β-Si₃N₄(0001) with 6.0 Cl and 6.0 NH per nm²", "rev-vdW-DF2": -0.29, "optB88-vdW": -0.44, "HSE06-D3(BJ)": -0.46, "ωB97M-V": -0.38}, {"member": "β-Si₃N₄(0001) with 6.0 OH and 6.0 NH per nm²", "note": "One of the face's protons moved to, or well towards, another atom under the bound molecule. The binding includes that, and no barrier to it was searched for.", "r²SCAN+rVV10": -1.51, "rev-vdW-DF2": -1.25, "optB88-vdW": -1.51, "HSE06-D3(BJ)": -1.66, "ωB97M-V": -1.65}, {"member": "β-Si₃N₄(0001) with 6.0 Si–H and 6.0 NH per nm²", "r²SCAN+rVV10": -0.66, "rev-vdW-DF2": -0.56, "optB88-vdW": -0.73, "HSE06-D3(BJ)": -0.89, "ωB97M-V": -0.74}, {"member": "θ-TaN(0001), with a full layer of NH in the places of the next N", "r²SCAN+rVV10": -1.53, "rev-vdW-DF2": -1.15, "optB88-vdW": -1.26}]}, {"quantity": "the energy of the fastest reaction's top, from the reactants, in eV", "methods_and_checks": ["Plane-wave PAW DFT on slabs in the DFT code. Learned potentials proposed the structures, r²SCAN+rVV10 converged them, and any other method is a single point on those. Energies have no zero-point terms. The fastest of the searched reactions is taken for each member, by transition-state theory at 250 °C and 10 Pa, so its sort can change along the series. No rate can exceed the gas's collisions with a site. A star marks what is bound to the surface, and an amorphous face is one small patch, whose sites may not be typical. A product can fall back until its by-product leaves, or until a further step uses it up, which is assumed to take a second. An H atom that splits off an arriving molecule on a metal is assumed not to return. This method's transition states missed our check against measurements: r²SCAN+rVV10 put 18 of 19, mostly of small molecules on silicon and metals, lower against the gas than experiments do, and was off by 0.38 eV on average (76% of their mean size, or 3.7 decades in a rate at 250 °C), and rev-vdW-DF2 by 0.30 eV (59%). A second check judged r²SCAN+rVV10's mean errors by pass marks that we fixed beforehand. Its measurements are mostly of small molecules, and its desorptions mostly of weakly bound ones, near 200 K. The 55 free-energy barriers to desorption from metals were 22% off, mostly too high, which passes, but is no better than guessing one value for all (rev-vdW-DF2 was 30% off, mostly too low, and misses). Without Au and Ag r²SCAN+rVV10's error is 32%, which would miss. The 31 on bare oxides and graphite were 18% off, which passes (rev-vdW-DF2 was 29% off, and misses). The 20 prefactors of desorption were 1.5 decades off, mostly too high, which only just passes, but is no better than guessing one value for all. The 16 free-energy barriers to a first reaction on metals were 26% off, mostly too low, which misses (rev-vdW-DF2 was 26% off, mostly too low, and misses). The 14 free-energy barriers to a layer's decomposition on metals were 51% off, mostly too high, which misses, and is no better than guessing one value for all (rev-vdW-DF2 was 50% off, and misses). The worst was four times too high, in a perfect layer that left its fragments no free site, and 3 more layers gave no value. The 10 chances that a precursor reacts at a collision were 4.2 decades off, too high in 8, which misses, and is no better than guessing one value for all (rev-vdW-DF2 was 4.0 decades off, too high in 8, and misses). About half of those references are our estimates from the dose that saturates a face, whereas the calculation is for its best site. The 12 chances that H₂ or CH₄ reacts at a collision with a metal were 1.6 decades off, too high in 12, which passes (rev-vdW-DF2 was 1.0 decades off, too high in 10, and passes). The 43 full layers' densities were 27% off, which misses. On metals the outcome was right for 42 of 43 molecules that react on heating, and 18 of 27 that leave whole, which misses. Another 5 of its slowest cases hadn't ended. No rate was checked for a precursor of Mo, Ru or Hf, on a native oxide, or for any precursor on a layer. These are calculated steps on ideal slabs, and no forecast of whether or where a film grows, even where the methods agree. A rule that we built on such steps called 22 of 50 published cases of selective deposition rightly (44%), where always saying “no selectivity” gets 25."], "members": [{"member": "4H-SiC(0001), with one H on each top Si atom", "note": "Si–H* + HfCl₄ → Si–Cl* + HfHCl₃.", "r²SCAN+rVV10": 1.28, "rev-vdW-DF2": 1.28, "optB88-vdW": 1.18, "HSE06-D3(BJ)": 0.92, "ωB97M-V": 1.2}, {"member": "4H-SiC(0001), with one OH on each top Si atom", "note": "O–H* + HfCl₄ → O–HfCl₃* + HCl. Its top has no imaginary vibration among the atoms that were moved, so it's very flat, or needs more of the face to move. Its path starts from a form in which the molecule has made an adduct. The one way there that DFT traced has a saddle above the rest of its path, at about -0.21 eV in r²SCAN+rVV10. The bound molecule lies behind that too, so it counts in the rate from the gas, but not in the barrier from there. Another way might be lower.", "r²SCAN+rVV10": -0.83, "rev-vdW-DF2": -0.58, "optB88-vdW": -0.8, "ωB97M-V": -0.85}, {"member": "Co(0001), with a full layer of H in fcc hollows", "note": "HfCl₄ → HfCl₃* + Cl*. One of its bonds parts where no saddle was located, so its saddle is that of another stage. A ligand's leaving with one of the face's H wasn't among the sorts that were searched, and its top might be lower.", "r²SCAN+rVV10": 0.18, "rev-vdW-DF2": 0.47, "optB88-vdW": 0.43}, {"member": "Cu(100), with half a layer of Cl in fourfold hollows (c(2×2))", "note": "HfCl₄ → HfCl₄, which only trades Cl with the face, and is left with no bond to it. Its product is a neutral HfCl₄ with no bond to the face, which could desorb. That wasn't calculated, so its rate isn't that of anything's staying, and leaves out any escape before that product falls back.", "r²SCAN+rVV10": 0.61, "rev-vdW-DF2": 0.73, "optB88-vdW": 0.59}, {"member": "Cu₂O(100) with 5.6 bridging OH per nm² (a model of copper's native oxide)", "note": "O–H* + HfCl₄ → O–HfCl₃* + HCl.", "r²SCAN+rVV10": -0.92, "rev-vdW-DF2": -0.52, "optB88-vdW": -0.68, "HSE06-D3(BJ)": -0.92}, {"member": "Ge(100)-(2×1), with one H on each dimer atom", "note": "Ge–H* + HfCl₄ → Ge–Cl* + HfHCl₃. In r²SCAN+rVV10 its products lie 0.66 eV above that top, which can matter more to its rate. Our H-terminated Ge(100) is taken to keep all its H, but a dimer's loss of H₂ costs only 1.3 eV on average in r²SCAN+rVV10. So a hot face has some bare dimers, whose reactions are left out, and can outweigh those that are given.", "r²SCAN+rVV10": 0.68, "rev-vdW-DF2": 0.62, "optB88-vdW": 0.47, "HSE06-D3(BJ)": 0.45, "ωB97M-V": 0.71}, {"member": "Mo(110), with half a layer of O in threefold hollows (2×1)", "note": "HfCl₄ → HfCl₃* + Cl*. A path with no barrier was found."}, {"member": "Ru(0001), with a full layer of H in fcc hollows", "note": "HfCl₄ → HfCl₃* + Cl*. A ligand's leaving with one of the face's H wasn't among the sorts that were searched, and its top might be lower.", "r²SCAN+rVV10": 0.43, "rev-vdW-DF2": 0.64, "optB88-vdW": 0.58}, {"member": "Si(100)-(2×1), with one Cl on each dimer atom", "note": "HfCl₄ → HfCl₄, which only trades Cl with the face, and is left with no bond to it. Its product is a neutral HfCl₄ with no bond to the face, which could desorb. That wasn't calculated, so its rate isn't that of anything's staying, and leaves out any escape before that product falls back.", "r²SCAN+rVV10": 0.51, "rev-vdW-DF2": 0.52, "optB88-vdW": 0.37, "HSE06-D3(BJ)": 0.37, "ωB97M-V": 0.43}, {"member": "Si(100)-(2×1), with one H on each dimer atom", "note": "Si–H* + HfCl₄ → Si–Cl* + HfHCl₃. In r²SCAN+rVV10 its products lie 0.49 eV above that top, which can matter more to its rate. Our H-terminated Si(100) is taken to keep all its H, but a dimer's loss of H₂ costs only 2.2 eV on average in r²SCAN+rVV10. So a hot face has some bare dimers, whose reactions are left out, and can outweigh those that are given.", "r²SCAN+rVV10": 0.71, "rev-vdW-DF2": 0.69, "optB88-vdW": 0.59, "HSE06-D3(BJ)": 0.46, "ωB97M-V": 0.69}, {"member": "Si(100)-(2×1), with one NH₂ and one H on each dimer, and every NH₂ on the same side of the row", "note": "N–H* + HfCl₄ → N–HfCl₃* + HCl. Its saddle is very loose, or another motion's. In r²SCAN+rVV10 its products lie 0.34 eV above that top, which can matter more to its rate.", "r²SCAN+rVV10": -0.36, "rev-vdW-DF2": -0.27, "optB88-vdW": -0.42, "HSE06-D3(BJ)": -0.59, "ωB97M-V": -0.52}, {"member": "Si(100)-(2×1), with one OH and one H on each dimer, and every OH on the same side of the row", "note": "O–H* + HfCl₄ → O–HfCl₃* + HCl.", "r²SCAN+rVV10": -0.57, "rev-vdW-DF2": -0.44, "optB88-vdW": -0.6, "HSE06-D3(BJ)": -0.64, "ωB97M-V": -0.64}, {"member": "Si(110), with one H on each top Si atom", "note": "Si–H* + HfCl₄ → Si–Cl* + HfHCl₃. In r²SCAN+rVV10 its products lie 0.20 eV above that top, which can matter more to its rate.", "r²SCAN+rVV10": 1.01, "rev-vdW-DF2": 0.97, "optB88-vdW": 0.87, "HSE06-D3(BJ)": 0.77, "ωB97M-V": 1.04}, {"member": "Si₀.₅Ge₀.₅(100), with OH on each dimer's Si and H on its Ge, on alternate sides of the row", "note": "O–H* + HfCl₄ → O–HfCl₃* + HCl.", "r²SCAN+rVV10": -0.47, "optB88-vdW": -0.53, "HSE06-D3(BJ)": -0.59, "ωB97M-V": -0.44}, {"member": "Si₀.₅Ge₀.₅(100)-(2×1), with one H on each dimer atom", "note": "Si–H* + HfCl₄ → Si–Cl* + HfHCl₃. In r²SCAN+rVV10 its products lie 0.53 eV above that top, which can matter more to its rate. Our H-terminated SiGe(100) is taken to keep all its H, but a dimer's loss of H₂ costs only 1.7 eV on average in r²SCAN+rVV10. So a hot face has some bare dimers, whose reactions are left out, and can outweigh those that are given.", "r²SCAN+rVV10": 0.65, "rev-vdW-DF2": 0.64, "optB88-vdW": 0.53, "ωB97M-V": 0.61}, {"member": "TiN(111), with a full layer of F in the places of the next N", "note": "F* + HfCl₄ → Cl* + HfFCl₃.", "r²SCAN+rVV10": 0.45, "rev-vdW-DF2": 0.8, "optB88-vdW": 0.6}, {"member": "TiN(111), with a full layer of NH in the places of the next N", "note": "N–H* + HfCl₄ → N–HfCl₃* + HCl.", "r²SCAN+rVV10": -1.14, "rev-vdW-DF2": -0.95, "optB88-vdW": -1.02}, {"member": "TiN(111), with a full layer of O in the places of the next N, and H on one O in three", "note": "O–H* + HfCl₄ → O–HfCl₃* + HCl. Its saddle is DFT's version of a proposed path's top, and wasn't joined to the reactants and the product, so a higher one may lie on the way. One of the face's protons moved to, or well towards, another atom under the bound molecule. The binding includes that, and no barrier to it was searched for. Our oxidised TiN ends in a closed, ordered layer, in which each O is bonded to three Ti, with no terminal OH or open Ti. In r²SCAN+rVV10 at 250 °C, eight inhibitors reacted 3 to 26 decades more slowly on it than on our amorphous TiO₂, so a real, disordered oxide on TiN may be far more reactive.", "r²SCAN+rVV10": -0.6, "rev-vdW-DF2": -0.42, "optB88-vdW": -0.61}, {"member": "W(110), with half a layer of O in threefold hollows (2×1)", "note": "HfCl₄ → HfCl₃* + Cl*. A path with no barrier was found."}, {"member": "aminated monoclinic HfO₂(001), with 3.8 bridging NH₂ and 3.8 bridging OH per nm²", "note": "O–H* + HfCl₄ → O–HfCl₃* + HCl.", "r²SCAN+rVV10": -1.23, "rev-vdW-DF2": -0.84, "optB88-vdW": -1.04, "HSE06-D3(BJ)": -1.47, "ωB97M-V": -1.38}, {"member": "amorphous Al₂O₃ with 7.2 F per nm²", "note": "F* + HfCl₄ → Cl* + HfFCl₃. Another proposed path, which might be lower, came to nothing in DFT. A stretch of its way has no located saddle, and a higher one may lie there. Its saddle is very loose, or another motion's. In r²SCAN+rVV10 its products lie 0.74 eV above that top, which can matter more to its rate. The face has rearranged under the bound molecule, in that 1 of its Al–O bonds parted. The binding includes that, and no barrier to it was searched for.", "r²SCAN+rVV10": -0.73, "rev-vdW-DF2": -0.51, "optB88-vdW": -0.71, "HSE06-D3(BJ)": -0.82, "ωB97M-V": -0.79}, {"member": "amorphous Al₂O₃ with 7.2 OH per nm²", "note": "O–H* + HfCl₄ → O–HfCl₃* + HCl. Its saddle is very loose, or another motion's. In r²SCAN+rVV10 its products lie 0.26 eV above that top, which can matter more to its rate. One of the face's protons moved to, or well towards, another atom under the bound molecule. The binding includes that, and no barrier to it was searched for.", "r²SCAN+rVV10": -1.69, "rev-vdW-DF2": -1.32, "optB88-vdW": -1.52, "HSE06-D3(BJ)": -1.88, "ωB97M-V": -1.92}, {"member": "amorphous HfO₂ with 6.7 F per nm²", "note": "HfCl₄ → HfCl₃* + Cl*. Its top has no imaginary vibration among the atoms that were moved, so it's very flat, or needs more of the face to move. Its saddle is very loose, or another motion's. The face has rearranged under the bound molecule, in that 1 of its Hf–F bonds parted. The binding includes that, and no barrier to it was searched for.", "r²SCAN+rVV10": -1.43, "rev-vdW-DF2": -0.91, "optB88-vdW": -1.16, "HSE06-D3(BJ)": -1.5, "ωB97M-V": -1.51}, {"member": "amorphous HfO₂ with 6.7 OH per nm²", "note": "O–H* + HfCl₄ → O–HfCl₃* + HCl. Another reaction is quicker, but mostly turns back (HfCl₄ → HfCl₃* + Cl*).", "r²SCAN+rVV10": -1.64, "rev-vdW-DF2": -1.31, "optB88-vdW": -1.49, "HSE06-D3(BJ)": -1.77, "ωB97M-V": -1.6}, {"member": "amorphous InGaZnO₄ with 6.9 OH per nm²", "note": "O–H* + HfCl₄ → O–HfCl₃* + HCl. Its top is the highest structure on the lowest way through all that DFT's search calculated, and may be no true saddle. In r²SCAN+rVV10 its products lie 0.31 eV above that top, which can matter more to its rate. The face has rearranged under the bound molecule, in that 3 of its Zn–O and 1 of its O–H bonds parted. The binding includes that, and no barrier to it was searched for. The bound molecule has a bond far longer than in the gas (Hf–Cl, by 23%), so it's only loosely called whole.", "r²SCAN+rVV10": -2.01, "rev-vdW-DF2": -1.55, "optB88-vdW": -1.79, "HSE06-D3(BJ)": -2.08, "ωB97M-V": -1.96}, {"member": "amorphous MoO₃ with 4.1 OH per nm² (a model of molybdenum's native oxide)", "note": "O–H* + HfCl₄ → O–HfCl₃* + HCl. In r²SCAN+rVV10 its products lie 0.51 eV above that top, which can matter more to its rate. The face has rearranged under the bound molecule, in that 1 of its Mo–O and 1 of its O–H bonds parted. The binding includes that, and no barrier to it was searched for. D3's coefficients for Mo switch near these structures, by a step of about 0.18 eV for each such atom, so HSE06-D3(BJ)'s values are less sure.", "r²SCAN+rVV10": -0.68, "rev-vdW-DF2": -0.49, "optB88-vdW": -0.66, "HSE06-D3(BJ)": -0.51, "ωB97M-V": -0.44}, {"member": "amorphous SiO₂ with 4.1 F per nm²", "note": "F* + HfCl₄ → Cl* + HfFCl₃. Its top has no imaginary vibration among the atoms that were moved, so it's very flat, or needs more of the face to move.", "r²SCAN+rVV10": 0.31, "rev-vdW-DF2": 0.47, "optB88-vdW": 0.24, "HSE06-D3(BJ)": 0.25, "ωB97M-V": 0.26}, {"member": "amorphous SiO₂ with 4.1 OH per nm²", "note": "O–H* + HfCl₄ → O–HfCl₃* + HCl.", "r²SCAN+rVV10": -0.73, "rev-vdW-DF2": -0.47, "optB88-vdW": -0.69, "HSE06-D3(BJ)": -0.73, "ωB97M-V": -0.72}, {"member": "amorphous SiO₂ with 4.1 Si–CH₃ per nm²", "note": "HfCl₄ → HfCl₃* + Cl*, opening one of the face's Si–O bonds. Its top has no imaginary vibration among the atoms that were moved, so it's very flat, or needs more of the face to move.", "r²SCAN+rVV10": 0.98, "rev-vdW-DF2": 1.01, "optB88-vdW": 0.85, "HSE06-D3(BJ)": 0.88, "ωB97M-V": 0.89}, {"member": "amorphous Si₃N₄ with 4.3 F and 4.3 NH per nm²", "note": "N–H* + HfCl₄ → N–HfCl₃* + HCl.", "r²SCAN+rVV10": 0.24, "rev-vdW-DF2": 0.32, "optB88-vdW": 0.16, "HSE06-D3(BJ)": 0.02, "ωB97M-V": 0.27}, {"member": "amorphous Si₃N₄ with 4.3 NH₂ and 4.3 NH per nm²", "note": "N–H* + HfCl₄ → N–HfCl₃* + HCl. In r²SCAN+rVV10 its products lie 0.48 eV above that top, which can matter more to its rate.", "r²SCAN+rVV10": -1.29, "rev-vdW-DF2": -1.07, "optB88-vdW": -1.22, "HSE06-D3(BJ)": -1.5, "ωB97M-V": -1.33}, {"member": "amorphous Ta₂O₅ with 4.7 OH per nm²", "note": "O–H* + HfCl₄ → O–HfCl₃* + HCl.", "r²SCAN+rVV10": -1.38, "rev-vdW-DF2": -1.14, "optB88-vdW": -1.33, "HSE06-D3(BJ)": -1.56, "ωB97M-V": -1.37}, {"member": "amorphous TiO₂ with 4.1 OH per nm²", "note": "O–H* + HfCl₄ → O–HfCl₃* + HCl. In r²SCAN+rVV10 its products lie 0.37 eV above that top, which can matter more to its rate.", "r²SCAN+rVV10": -1.47, "rev-vdW-DF2": -1.17, "optB88-vdW": -1.38, "HSE06-D3(BJ)": -1.67, "ωB97M-V": -1.44}, {"member": "amorphous WO₃ with 4.1 OH per nm² (a model of tungsten's native oxide)", "note": "O–H* + HfCl₄ → O–HfCl₃* + HCl. D3's coefficients for W switch near these structures, by a step of about 0.12 eV for each such atom, so HSE06-D3(BJ)'s values are less sure.", "r²SCAN+rVV10": -0.82, "rev-vdW-DF2": -0.61, "optB88-vdW": -0.79, "HSE06-D3(BJ)": -0.86, "ωB97M-V": -0.71}, {"member": "bare C54-TiSi₂(001)", "note": "HfCl₄ → HfCl₃* + Cl*. Its product is only a shoulder just past the saddle, and no settled form of it was found. Its top has no imaginary vibration among the atoms that were moved, so it's very flat, or needs more of the face to move. Its saddle is very loose, or another motion's.", "r²SCAN+rVV10": -3.4, "rev-vdW-DF2": -3.22, "optB88-vdW": -3.22}, {"member": "bare Co(0001)", "note": "HfCl₄ → HfCl₃* + Cl*.", "r²SCAN+rVV10": -2.07, "rev-vdW-DF2": -1.74, "optB88-vdW": -1.75}, {"member": "bare CoSi₂(111), ending in a Si–Co–Si trilayer", "note": "HfCl₄ → HfCl₃* + Cl*. Its top has no imaginary vibration among the atoms that were moved, so it's very flat, or needs more of the face to move. One of its bonds parts where no saddle was located, so its saddle is that of another stage.", "r²SCAN+rVV10": -1.09, "rev-vdW-DF2": -0.8, "optB88-vdW": -0.82}, {"member": "bare Cu(100)", "note": "HfCl₄ → HfCl₃* + Cl*.", "r²SCAN+rVV10": -1.36, "rev-vdW-DF2": -0.81, "optB88-vdW": -0.85}, {"member": "bare Cu(110)", "note": "HfCl₄ → HfCl₃* + Cl*. Its saddle is very loose, or another motion's.", "r²SCAN+rVV10": -1.93, "rev-vdW-DF2": -1.22, "optB88-vdW": -1.21}, {"member": "bare Cu(111)", "note": "HfCl₄ → HfCl₃* + Cl*.", "r²SCAN+rVV10": -1.11, "rev-vdW-DF2": -0.64, "optB88-vdW": -0.7}, {"member": "bare Ir(111)", "note": "HfCl₄ → HfCl₃* + Cl*.", "r²SCAN+rVV10": -1.78, "rev-vdW-DF2": -1.31, "optB88-vdW": -1.29}, {"member": "bare Mo(110)", "note": "HfCl₄ → HfCl₃* + Cl*. Its product is only a shoulder just past the saddle, and no settled form of it was found. Its top has no imaginary vibration among the atoms that were moved, so it's very flat, or needs more of the face to move.", "r²SCAN+rVV10": -3.18, "rev-vdW-DF2": -2.84, "optB88-vdW": -2.76}, {"member": "bare NiAl(110)", "note": "HfCl₄ → HfCl₃* + Cl*.", "r²SCAN+rVV10": -1.17, "rev-vdW-DF2": -0.94, "optB88-vdW": -0.99}, {"member": "bare NiSi(010), in the setting Pnma, whose b is the shortest axis", "note": "HfCl₄ → HfCl₃* + Cl*, with further changes of bonds. Its product is only a shoulder just past the saddle, and no settled form of it was found. Bonds other than its own changed too, and the energies include that. The face has rearranged under the bound molecule, in that 2 of its Ni–Si and 1 of its Si–Si bonds parted. The binding includes that, and no barrier to it was searched for.", "r²SCAN+rVV10": -1.74, "rev-vdW-DF2": -1.31, "optB88-vdW": -1.26}, {"member": "bare Pt(111)", "note": "HfCl₄ → HfCl₃* + Cl*.", "r²SCAN+rVV10": -1.68, "rev-vdW-DF2": -1.2, "optB88-vdW": -1.23}, {"member": "bare Rh(111)", "note": "HfCl₄ → HfCl₃* + Cl*.", "r²SCAN+rVV10": -2.47, "rev-vdW-DF2": -1.93, "optB88-vdW": -1.9}, {"member": "bare Ru(0001)", "note": "HfCl₄ → HfCl₃* + Cl*. Its saddle is very loose, or another motion's.", "r²SCAN+rVV10": -2.82, "rev-vdW-DF2": -2.32, "optB88-vdW": -2.24}, {"member": "bare Ru(10-10)", "note": "HfCl₄ → HfCl₃* + Cl*.", "r²SCAN+rVV10": -4.08, "rev-vdW-DF2": -3.7, "optB88-vdW": -3.61}, {"member": "bare RuO₂(110)", "note": "HfCl₄ → HfCl₃* + Cl*.", "r²SCAN+rVV10": -3.16, "rev-vdW-DF2": -2.98, "optB88-vdW": -3.17}, {"member": "bare TiC(100)", "note": "HfCl₄ → HfCl₃* + Cl*.", "r²SCAN+rVV10": -1.09, "rev-vdW-DF2": -0.94, "optB88-vdW": -1.09}, {"member": "bare TiN(100)", "note": "HfCl₄ → HfCl₃* + Cl*.", "r²SCAN+rVV10": -2.05, "rev-vdW-DF2": -1.67, "optB88-vdW": -1.84}, {"member": "bare W(110)", "note": "HfCl₄ → HfCl₃* + Cl*.", "r²SCAN+rVV10": -3.02, "rev-vdW-DF2": -2.62, "optB88-vdW": -2.44}, {"member": "bare WC(0001), ending in W", "note": "HfCl₄ → HfCl₃* + Cl*. A path with no barrier was found. Its path starts from a shallow minimum 0.54 eV above the bound molecule in r²SCAN+rVV10, so a molecule that has settled needs at least that much. The bound molecule has a bond far longer than in the gas (Hf–Cl, by 22%), so it's only loosely called whole. The search for poses also met a reacted state (HfCl₄ → HfCl₂* + Cl* + Cl*) at about -3.0 eV in r²SCAN+rVV10, below the bound molecule and every product on the surface that is given. No path to it is given, so the molecule may be held more firmly than these values and rates suggest."}, {"member": "bare amorphous Al₂O₃", "note": "HfCl₄ → HfCl₃* + Cl*. Its top is the highest structure on the lowest way through all that DFT's search calculated, and may be no true saddle.", "r²SCAN+rVV10": -2.95, "rev-vdW-DF2": -2.59, "optB88-vdW": -2.75, "HSE06-D3(BJ)": -3.14, "ωB97M-V": -2.99}, {"member": "bare amorphous HfO₂", "note": "HfCl₄ → HfCl₃* + Cl*. Its top has no imaginary vibration among the atoms that were moved, so it's very flat, or needs more of the face to move. The bound molecule has a bond far longer than in the gas (Hf–Cl, by 22%), so it's only loosely called whole.", "r²SCAN+rVV10": -3.68, "rev-vdW-DF2": -3.15, "optB88-vdW": -3.4, "HSE06-D3(BJ)": -3.94, "ωB97M-V": -3.92}, {"member": "bare cubic TaN(100), distorted", "note": "HfCl₄ → HfCl₃* + Cl*. Its saddle is DFT's version of a proposed path's top, and wasn't joined to the reactants and the product, so a higher one may lie on the way. Our TaN(100) has only three planes, which may be too few. ", "r²SCAN+rVV10": -2.98, "rev-vdW-DF2": -2.41, "optB88-vdW": -2.5}, {"member": "bare tetragonal W₂N(001), of the β-Mo₂N type", "note": "HfCl₄ → HfCl₃* + Cl*.", "r²SCAN+rVV10": -3.93, "rev-vdW-DF2": -3.17, "optB88-vdW": -3.15}, {"member": "bare β-Mo₂N(001)", "note": "HfCl₄ → HfCl₃* + Cl*. Its product is only a shoulder just past the saddle, and no settled form of it was found.", "r²SCAN+rVV10": -3.2, "rev-vdW-DF2": -2.69, "optB88-vdW": -2.68}, {"member": "dried amorphous SiO₂, with strained, exposed Si and 1.4 free OH per nm²", "note": "HfCl₄ → HfCl₃* + Cl*, opening one of the face's Si–O bonds. One of its bonds parts where no saddle was located, so its saddle is that of another stage.", "r²SCAN+rVV10": -0.98, "rev-vdW-DF2": -0.6, "optB88-vdW": -0.86, "HSE06-D3(BJ)": -1.09, "ωB97M-V": -1.07}, {"member": "hydroxylated hexagonal La₂O₃(0001), with 10.0 OH per nm²", "note": "HfCl₄ → HfCl₃* + Cl*. The face has rearranged under the bound molecule, in that 1 of its La–O and 1 of its O–H bonds parted. The binding includes that, and no barrier to it was searched for.", "r²SCAN+rVV10": -3.19, "rev-vdW-DF2": -2.73, "optB88-vdW": -2.91, "HSE06-D3(BJ)": -3.56, "ωB97M-V": -3.27}, {"member": "hydroxylated monoclinic HfO₂(-111), with 2.3 terminal OH and 2.3 bridging OH per nm²", "note": "O–H* + HfCl₄ → O–HfCl₃* + HCl. Its saddle is very loose, or another motion's. In r²SCAN+rVV10 its products lie 0.71 eV above that top, which can matter more to its rate.", "r²SCAN+rVV10": -2.48, "rev-vdW-DF2": -1.96, "optB88-vdW": -2.17, "HSE06-D3(BJ)": -2.66, "ωB97M-V": -2.6}, {"member": "hydroxylated monoclinic ZrO₂(-111), with 4.5 bridging OH per nm²", "note": "O–H* + HfCl₄ → O–HfCl₃* + HCl. A stretch of its way has no located saddle, and a higher one may lie there. Its top has no imaginary vibration among the atoms that were moved, so it's very flat, or needs more of the face to move. One of its bonds parts where no saddle was located, so its saddle is that of another stage. Its saddle is very loose, or another motion's. In r²SCAN+rVV10 its products lie 0.52 eV above that top, which can matter more to its rate. The face has rearranged under the bound molecule, in that 1 of its Zr–O bonds parted. The binding includes that, and no barrier to it was searched for.", "r²SCAN+rVV10": -2.36, "rev-vdW-DF2": -1.96, "optB88-vdW": -2.11, "HSE06-D3(BJ)": -2.81, "ωB97M-V": -2.41}, {"member": "hydroxylated rutile SnO₂(110), with 4.7 terminal OH and 4.7 bridging OH per nm²", "note": "O–H* + HfCl₄ → O–HfCl₃* + HCl. In r²SCAN+rVV10 its products lie 0.26 eV above that top, which can matter more to its rate.", "r²SCAN+rVV10": -1.03, "rev-vdW-DF2": -0.68, "optB88-vdW": -0.88, "HSE06-D3(BJ)": -1.27}, {"member": "hydroxylated wurtzite ZnO(0001), with 5.6 bridging OH per nm²", "note": "HfCl₄ → HfCl₃* + Cl*. The face has rearranged under the bound molecule, in that 7 of its Zn–O and 1 of its O–H bonds parted. The binding includes that, and no barrier to it was searched for.", "r²SCAN+rVV10": -3.34, "rev-vdW-DF2": -2.87, "optB88-vdW": -3.07, "HSE06-D3(BJ)": -3.58, "ωB97M-V": -3.5}, {"member": "methylated amorphous SiO₂ (a model of SiOCH), with 2.8 Si–CH₃ and 1.4 OH per nm²", "note": "O–H* + HfCl₄ → O–HfCl₃* + HCl.", "r²SCAN+rVV10": -0.29, "rev-vdW-DF2": -0.22, "ωB97M-V": -0.22}, {"member": "wurtzite CoO(0001) with 5.7 bridging OH per nm² (a model of cobalt's native oxide)", "note": "HfCl₄ → HfCl₃* + Cl*. The face has rearranged under the bound molecule, in that 2 of its Co–O and 1 of its O–H bonds parted. The binding includes that, and no barrier to it was searched for. On the cobalt oxide, rev-vdW-DF2 and optB88-vdW nearly close the slab's gap (to 0.1 and 0.2 eV, against 0.9 in r²SCAN+rVV10 and 2.6 in HSE06-D3(BJ)), so their values there deserve less trust. For two layers' loss by heat they put the products 0.4 to 1.1 eV (18 to 36%) below r²SCAN+rVV10's, where HSE06-D3(BJ) put them 0.3 eV above.", "r²SCAN+rVV10": -2.76, "rev-vdW-DF2": -2.34, "optB88-vdW": -2.56, "HSE06-D3(BJ)": -2.97}, {"member": "α-cristobalite SiO₂(101) with 4.9 Cl per nm²", "note": "HfCl₄ → HfCl₃* + Cl*, opening one of the face's Si–O bonds.", "r²SCAN+rVV10": 2.07, "rev-vdW-DF2": 2.16, "optB88-vdW": 1.96, "HSE06-D3(BJ)": 2.0, "ωB97M-V": 1.91}, {"member": "α-cristobalite SiO₂(101) with 4.9 NH₂ per nm²", "note": "N–H* + HfCl₄ → N–HfCl₃* + HCl. In r²SCAN+rVV10 its products lie 0.26 eV above that top, which can matter more to its rate.", "r²SCAN+rVV10": -0.54, "rev-vdW-DF2": -0.29, "optB88-vdW": -0.47, "HSE06-D3(BJ)": -0.61, "ωB97M-V": -0.52}, {"member": "α-cristobalite SiO₂(101) with 4.9 OCH₃ per nm²", "note": "OMe* + HfCl₄ → Cl* + HfCl₃(OMe).", "r²SCAN+rVV10": 0.32, "rev-vdW-DF2": 0.56, "optB88-vdW": 0.32, "HSE06-D3(BJ)": 0.35, "ωB97M-V": 0.19}, {"member": "α-cristobalite SiO₂(101) with 4.9 Si–H per nm²", "note": "Si–H* + HfCl₄ → Si–Cl* + HfHCl₃. In r²SCAN+rVV10 its products lie 0.41 eV above that top, which can matter more to its rate.", "r²SCAN+rVV10": 0.66, "rev-vdW-DF2": 0.81, "optB88-vdW": 0.65, "HSE06-D3(BJ)": 0.52, "ωB97M-V": 0.61}, {"member": "α-cristobalite SiO₂(101) with 4.9 single silanols per nm²", "note": "O–H* + HfCl₄ → O–HfCl₃* + HCl. In r²SCAN+rVV10 its products lie 0.33 eV above that top, which can matter more to its rate.", "r²SCAN+rVV10": -0.8, "rev-vdW-DF2": -0.62, "optB88-vdW": -0.8, "HSE06-D3(BJ)": -0.91, "ωB97M-V": -0.72}, {"member": "β-Si₃N₄(0001) with 6.0 Cl and 6.0 NH per nm²", "note": "HfCl₄ → HfCl₄, which only trades Cl with the face, and is left with no bond to it. Its product is a neutral HfCl₄ with no bond to the face, which could desorb. That wasn't calculated, so its rate isn't that of anything's staying, and leaves out any escape before that product falls back.", "r²SCAN+rVV10": 1.33, "rev-vdW-DF2": 1.3, "optB88-vdW": 1.14, "HSE06-D3(BJ)": 1.25, "ωB97M-V": 1.31}, {"member": "β-Si₃N₄(0001) with 6.0 OH and 6.0 NH per nm²", "note": "O–H* + HfCl₄ → O–HfCl₃* + HCl. Another proposed path, which might be lower, came to nothing in DFT. One of the face's protons moved to, or well towards, another atom under the bound molecule. The binding includes that, and no barrier to it was searched for.", "r²SCAN+rVV10": 0.1, "rev-vdW-DF2": 0.3, "optB88-vdW": 0.07, "HSE06-D3(BJ)": 0.02, "ωB97M-V": -0.01}, {"member": "β-Si₃N₄(0001) with 6.0 Si–H and 6.0 NH per nm²", "note": "Si–H* + HfCl₄ → Si–Cl* + HfHCl₃.", "r²SCAN+rVV10": 0.92, "rev-vdW-DF2": 0.99, "optB88-vdW": 0.9, "HSE06-D3(BJ)": 0.64, "ωB97M-V": 0.87}, {"member": "θ-TaN(0001), with a full layer of NH in the places of the next N", "note": "N–H* + HfCl₄ → N–HfCl₃* + HCl. ", "r²SCAN+rVV10": -1.09, "rev-vdW-DF2": -0.73, "optB88-vdW": -0.8}]}, {"quantity": "the fastest reaction's barrier from the bound molecule, in eV", "methods_and_checks": ["Plane-wave PAW DFT on slabs in the DFT code. Learned potentials proposed the structures, r²SCAN+rVV10 converged them, and any other method is a single point on those. Energies have no zero-point terms. The fastest of the searched reactions is taken for each member, by transition-state theory at 250 °C and 10 Pa, so its sort can change along the series. No rate can exceed the gas's collisions with a site. A star marks what is bound to the surface, and an amorphous face is one small patch, whose sites may not be typical. A product can fall back until its by-product leaves, or until a further step uses it up, which is assumed to take a second. An H atom that splits off an arriving molecule on a metal is assumed not to return. This method's transition states missed our check against measurements: r²SCAN+rVV10 put 18 of 19, mostly of small molecules on silicon and metals, lower against the gas than experiments do, and was off by 0.38 eV on average (76% of their mean size, or 3.7 decades in a rate at 250 °C), and rev-vdW-DF2 by 0.30 eV (59%). A second check judged r²SCAN+rVV10's mean errors by pass marks that we fixed beforehand. Its measurements are mostly of small molecules, and its desorptions mostly of weakly bound ones, near 200 K. The 55 free-energy barriers to desorption from metals were 22% off, mostly too high, which passes, but is no better than guessing one value for all (rev-vdW-DF2 was 30% off, mostly too low, and misses). Without Au and Ag r²SCAN+rVV10's error is 32%, which would miss. The 31 on bare oxides and graphite were 18% off, which passes (rev-vdW-DF2 was 29% off, and misses). The 20 prefactors of desorption were 1.5 decades off, mostly too high, which only just passes, but is no better than guessing one value for all. The 16 free-energy barriers to a first reaction on metals were 26% off, mostly too low, which misses (rev-vdW-DF2 was 26% off, mostly too low, and misses). The 14 free-energy barriers to a layer's decomposition on metals were 51% off, mostly too high, which misses, and is no better than guessing one value for all (rev-vdW-DF2 was 50% off, and misses). The worst was four times too high, in a perfect layer that left its fragments no free site, and 3 more layers gave no value. The 10 chances that a precursor reacts at a collision were 4.2 decades off, too high in 8, which misses, and is no better than guessing one value for all (rev-vdW-DF2 was 4.0 decades off, too high in 8, and misses). About half of those references are our estimates from the dose that saturates a face, whereas the calculation is for its best site. The 12 chances that H₂ or CH₄ reacts at a collision with a metal were 1.6 decades off, too high in 12, which passes (rev-vdW-DF2 was 1.0 decades off, too high in 10, and passes). The 43 full layers' densities were 27% off, which misses. On metals the outcome was right for 42 of 43 molecules that react on heating, and 18 of 27 that leave whole, which misses. Another 5 of its slowest cases hadn't ended. No rate was checked for a precursor of Mo, Ru or Hf, on a native oxide, or for any precursor on a layer. These are calculated steps on ideal slabs, and no forecast of whether or where a film grows, even where the methods agree. A rule that we built on such steps called 22 of 50 published cases of selective deposition rightly (44%), where always saying “no selectivity” gets 25."], "members": [{"member": "4H-SiC(0001), with one H on each top Si atom", "note": "Si–H* + HfCl₄ → Si–Cl* + HfHCl₃.", "r²SCAN+rVV10": 1.6, "rev-vdW-DF2": 1.58, "optB88-vdW": 1.62, "HSE06-D3(BJ)": 1.45, "ωB97M-V": 1.61}, {"member": "4H-SiC(0001), with one OH on each top Si atom", "note": "O–H* + HfCl₄ → O–HfCl₃* + HCl. Its top has no imaginary vibration among the atoms that were moved, so it's very flat, or needs more of the face to move. Its path starts from a form in which the molecule has made an adduct. The one way there that DFT traced has a saddle above the rest of its path, at about -0.21 eV in r²SCAN+rVV10. The bound molecule lies behind that too, so it counts in the rate from the gas, but not in the barrier from there. Another way might be lower.", "r²SCAN+rVV10": 0.29, "rev-vdW-DF2": 0.25, "optB88-vdW": 0.26, "HSE06-D3(BJ)": 0.34, "ωB97M-V": 0.42}, {"member": "Co(0001), with a full layer of H in fcc hollows", "note": "HfCl₄ → HfCl₃* + Cl*. One of its bonds parts where no saddle was located, so its saddle is that of another stage. A ligand's leaving with one of the face's H wasn't among the sorts that were searched, and its top might be lower.", "r²SCAN+rVV10": 0.67, "rev-vdW-DF2": 0.87, "optB88-vdW": 0.99}, {"member": "Cu(100), with half a layer of Cl in fourfold hollows (c(2×2))", "note": "HfCl₄ → HfCl₄, which only trades Cl with the face, and is left with no bond to it. Its product is a neutral HfCl₄ with no bond to the face, which could desorb. That wasn't calculated, so its rate isn't that of anything's staying, and leaves out any escape before that product falls back.", "r²SCAN+rVV10": 1.07, "rev-vdW-DF2": 1.1, "optB88-vdW": 1.12}, {"member": "Cu₂O(100) with 5.6 bridging OH per nm² (a model of copper's native oxide)", "note": "O–H* + HfCl₄ → O–HfCl₃* + HCl.", "r²SCAN+rVV10": 0.89, "rev-vdW-DF2": 0.83, "optB88-vdW": 0.86, "HSE06-D3(BJ)": 1.0}, {"member": "Ge(100)-(2×1), with one H on each dimer atom", "note": "Ge–H* + HfCl₄ → Ge–Cl* + HfHCl₃. In r²SCAN+rVV10 its products lie 0.66 eV above that top, which can matter more to its rate. Our H-terminated Ge(100) is taken to keep all its H, but a dimer's loss of H₂ costs only 1.3 eV on average in r²SCAN+rVV10. So a hot face has some bare dimers, whose reactions are left out, and can outweigh those that are given.", "r²SCAN+rVV10": 1.24, "rev-vdW-DF2": 1.08, "optB88-vdW": 1.1, "HSE06-D3(BJ)": 1.24, "ωB97M-V": 1.38}, {"member": "Ru(0001), with a full layer of H in fcc hollows", "note": "HfCl₄ → HfCl₃* + Cl*. A ligand's leaving with one of the face's H wasn't among the sorts that were searched, and its top might be lower.", "rev-vdW-DF2": 1.04, "optB88-vdW": 1.12}, {"member": "Si(100)-(2×1), with one Cl on each dimer atom", "note": "HfCl₄ → HfCl₄, which only trades Cl with the face, and is left with no bond to it. Its product is a neutral HfCl₄ with no bond to the face, which could desorb. That wasn't calculated, so its rate isn't that of anything's staying, and leaves out any escape before that product falls back.", "r²SCAN+rVV10": 0.84, "rev-vdW-DF2": 0.81, "optB88-vdW": 0.81, "HSE06-D3(BJ)": 0.81, "ωB97M-V": 0.82}, {"member": "Si(100)-(2×1), with one H on each dimer atom", "note": "Si–H* + HfCl₄ → Si–Cl* + HfHCl₃. In r²SCAN+rVV10 its products lie 0.49 eV above that top, which can matter more to its rate. Our H-terminated Si(100) is taken to keep all its H, but a dimer's loss of H₂ costs only 2.2 eV on average in r²SCAN+rVV10. So a hot face has some bare dimers, whose reactions are left out, and can outweigh those that are given.", "r²SCAN+rVV10": 1.17, "rev-vdW-DF2": 1.11, "optB88-vdW": 1.16, "HSE06-D3(BJ)": 1.15, "ωB97M-V": 1.27}, {"member": "Si(100)-(2×1), with one NH₂ and one H on each dimer, and every NH₂ on the same side of the row", "note": "N–H* + HfCl₄ → N–HfCl₃* + HCl. Its saddle is very loose, or another motion's. In r²SCAN+rVV10 its products lie 0.34 eV above that top, which can matter more to its rate.", "r²SCAN+rVV10": 1.47, "rev-vdW-DF2": 1.33, "optB88-vdW": 1.35, "HSE06-D3(BJ)": 1.42, "ωB97M-V": 1.54}, {"member": "Si(100)-(2×1), with one OH and one H on each dimer, and every OH on the same side of the row", "note": "O–H* + HfCl₄ → O–HfCl₃* + HCl.", "r²SCAN+rVV10": 0.68, "rev-vdW-DF2": 0.6, "optB88-vdW": 0.62, "HSE06-D3(BJ)": 0.73, "ωB97M-V": 0.8}, {"member": "Si(110), with one H on each top Si atom", "note": "Si–H* + HfCl₄ → Si–Cl* + HfHCl₃. In r²SCAN+rVV10 its products lie 0.20 eV above that top, which can matter more to its rate.", "r²SCAN+rVV10": 1.38, "rev-vdW-DF2": 1.33, "optB88-vdW": 1.36, "HSE06-D3(BJ)": 1.3, "ωB97M-V": 1.5}, {"member": "Si₀.₅Ge₀.₅(100), with OH on each dimer's Si and H on its Ge, on alternate sides of the row", "note": "O–H* + HfCl₄ → O–HfCl₃* + HCl.", "r²SCAN+rVV10": 0.74, "rev-vdW-DF2": 0.66, "optB88-vdW": 0.69, "HSE06-D3(BJ)": 0.78, "ωB97M-V": 0.92}, {"member": "Si₀.₅Ge₀.₅(100)-(2×1), with one H on each dimer atom", "note": "Si–H* + HfCl₄ → Si–Cl* + HfHCl₃. In r²SCAN+rVV10 its products lie 0.53 eV above that top, which can matter more to its rate. Our H-terminated SiGe(100) is taken to keep all its H, but a dimer's loss of H₂ costs only 1.7 eV on average in r²SCAN+rVV10. So a hot face has some bare dimers, whose reactions are left out, and can outweigh those that are given.", "r²SCAN+rVV10": 1.16, "rev-vdW-DF2": 1.09, "optB88-vdW": 1.14, "HSE06-D3(BJ)": 1.14, "ωB97M-V": 1.24}, {"member": "TiN(111), with a full layer of F in the places of the next N", "note": "F* + HfCl₄ → Cl* + HfFCl₃.", "r²SCAN+rVV10": 0.89, "rev-vdW-DF2": 1.14, "optB88-vdW": 1.12}, {"member": "TiN(111), with a full layer of NH in the places of the next N", "note": "N–H* + HfCl₄ → N–HfCl₃* + HCl.", "r²SCAN+rVV10": 0.43, "rev-vdW-DF2": 0.37, "optB88-vdW": 0.41}, {"member": "TiN(111), with a full layer of O in the places of the next N, and H on one O in three", "note": "O–H* + HfCl₄ → O–HfCl₃* + HCl. Its saddle is DFT's version of a proposed path's top, and wasn't joined to the reactants and the product, so a higher one may lie on the way. One of the face's protons moved to, or well towards, another atom under the bound molecule. The binding includes that, and no barrier to it was searched for. Our oxidised TiN ends in a closed, ordered layer, in which each O is bonded to three Ti, with no terminal OH or open Ti. In r²SCAN+rVV10 at 250 °C, eight inhibitors reacted 3 to 26 decades more slowly on it than on our amorphous TiO₂, so a real, disordered oxide on TiN may be far more reactive.", "r²SCAN+rVV10": 0.76, "rev-vdW-DF2": 0.72, "optB88-vdW": 0.73}, {"member": "aminated monoclinic HfO₂(001), with 3.8 bridging NH₂ and 3.8 bridging OH per nm²", "note": "O–H* + HfCl₄ → O–HfCl₃* + HCl.", "r²SCAN+rVV10": 1.17, "rev-vdW-DF2": 1.11, "optB88-vdW": 1.11, "HSE06-D3(BJ)": 1.18, "ωB97M-V": 1.22}, {"member": "amorphous Al₂O₃ with 7.2 F per nm²", "note": "F* + HfCl₄ → Cl* + HfFCl₃. Another proposed path, which might be lower, came to nothing in DFT. A stretch of its way has no located saddle, and a higher one may lie there. Its saddle is very loose, or another motion's. In r²SCAN+rVV10 its products lie 0.74 eV above that top, which can matter more to its rate. The face has rearranged under the bound molecule, in that 1 of its Al–O bonds parted. The binding includes that, and no barrier to it was searched for.", "r²SCAN+rVV10": 0.85, "rev-vdW-DF2": 0.62, "optB88-vdW": 0.7, "HSE06-D3(BJ)": 0.86, "ωB97M-V": 0.95}, {"member": "amorphous Al₂O₃ with 7.2 OH per nm²", "note": "O–H* + HfCl₄ → O–HfCl₃* + HCl. Its saddle is very loose, or another motion's. In r²SCAN+rVV10 its products lie 0.26 eV above that top, which can matter more to its rate. One of the face's protons moved to, or well towards, another atom under the bound molecule. The binding includes that, and no barrier to it was searched for.", "r²SCAN+rVV10": 0.92, "rev-vdW-DF2": 0.83, "optB88-vdW": 0.85, "HSE06-D3(BJ)": 0.89, "ωB97M-V": 0.92}, {"member": "amorphous HfO₂ with 6.7 F per nm²", "note": "HfCl₄ → HfCl₃* + Cl*. Its top has no imaginary vibration among the atoms that were moved, so it's very flat, or needs more of the face to move. Its saddle is very loose, or another motion's. The face has rearranged under the bound molecule, in that 1 of its Hf–F bonds parted. The binding includes that, and no barrier to it was searched for.", "r²SCAN+rVV10": 0.88, "rev-vdW-DF2": 0.84, "optB88-vdW": 0.84, "HSE06-D3(BJ)": 0.87, "ωB97M-V": 0.89}, {"member": "amorphous HfO₂ with 6.7 OH per nm²", "note": "O–H* + HfCl₄ → O–HfCl₃* + HCl. Another reaction is quicker, but mostly turns back (HfCl₄ → HfCl₃* + Cl*).", "r²SCAN+rVV10": 1.2, "rev-vdW-DF2": 1.05, "optB88-vdW": 1.1, "HSE06-D3(BJ)": 1.26, "ωB97M-V": 1.41}, {"member": "amorphous InGaZnO₄ with 6.9 OH per nm²", "note": "O–H* + HfCl₄ → O–HfCl₃* + HCl. Its top is the highest structure on the lowest way through all that DFT's search calculated, and may be no true saddle. In r²SCAN+rVV10 its products lie 0.31 eV above that top, which can matter more to its rate. The face has rearranged under the bound molecule, in that 3 of its Zn–O and 1 of its O–H bonds parted. The binding includes that, and no barrier to it was searched for. The bound molecule has a bond far longer than in the gas (Hf–Cl, by 23%), so it's only loosely called whole.", "r²SCAN+rVV10": 1.33, "rev-vdW-DF2": 1.26, "optB88-vdW": 1.3, "HSE06-D3(BJ)": 1.35, "ωB97M-V": 1.48}, {"member": "amorphous MoO₃ with 4.1 OH per nm² (a model of molybdenum's native oxide)", "note": "O–H* + HfCl₄ → O–HfCl₃* + HCl. In r²SCAN+rVV10 its products lie 0.51 eV above that top, which can matter more to its rate. The face has rearranged under the bound molecule, in that 1 of its Mo–O and 1 of its O–H bonds parted. The binding includes that, and no barrier to it was searched for. D3's coefficients for Mo switch near these structures, by a step of about 0.18 eV for each such atom, so HSE06-D3(BJ)'s values are less sure.", "r²SCAN+rVV10": 0.74, "rev-vdW-DF2": 0.53, "optB88-vdW": 0.65, "HSE06-D3(BJ)": 0.59, "ωB97M-V": 0.81}, {"member": "amorphous SiO₂ with 4.1 F per nm²", "note": "F* + HfCl₄ → Cl* + HfFCl₃. Its top has no imaginary vibration among the atoms that were moved, so it's very flat, or needs more of the face to move.", "rev-vdW-DF2": 0.91, "optB88-vdW": 0.95, "HSE06-D3(BJ)": 1.0, "ωB97M-V": 0.92}, {"member": "amorphous SiO₂ with 4.1 OH per nm²", "note": "O–H* + HfCl₄ → O–HfCl₃* + HCl.", "r²SCAN+rVV10": 0.59, "rev-vdW-DF2": 0.57, "optB88-vdW": 0.59, "HSE06-D3(BJ)": 0.63, "ωB97M-V": 0.72}, {"member": "amorphous SiO₂ with 4.1 Si–CH₃ per nm²", "note": "HfCl₄ → HfCl₃* + Cl*, opening one of the face's Si–O bonds. Its top has no imaginary vibration among the atoms that were moved, so it's very flat, or needs more of the face to move.", "r²SCAN+rVV10": 1.92, "rev-vdW-DF2": 1.77, "optB88-vdW": 1.84, "HSE06-D3(BJ)": 1.93, "ωB97M-V": 1.96}, {"member": "amorphous Si₃N₄ with 4.3 F and 4.3 NH per nm²", "note": "N–H* + HfCl₄ → N–HfCl₃* + HCl.", "r²SCAN+rVV10": 1.22, "rev-vdW-DF2": 1.12, "optB88-vdW": 1.15, "HSE06-D3(BJ)": 1.19, "ωB97M-V": 1.35}, {"member": "amorphous Si₃N₄ with 4.3 NH₂ and 4.3 NH per nm²", "note": "N–H* + HfCl₄ → N–HfCl₃* + HCl. In r²SCAN+rVV10 its products lie 0.48 eV above that top, which can matter more to its rate.", "r²SCAN+rVV10": 0.79, "rev-vdW-DF2": 0.77, "optB88-vdW": 0.8, "HSE06-D3(BJ)": 0.85, "ωB97M-V": 0.97}, {"member": "amorphous Ta₂O₅ with 4.7 OH per nm²", "note": "O–H* + HfCl₄ → O–HfCl₃* + HCl.", "r²SCAN+rVV10": 0.83, "rev-vdW-DF2": 0.7, "optB88-vdW": 0.76, "HSE06-D3(BJ)": 0.78, "ωB97M-V": 0.99}, {"member": "amorphous TiO₂ with 4.1 OH per nm²", "note": "O–H* + HfCl₄ → O–HfCl₃* + HCl. In r²SCAN+rVV10 its products lie 0.37 eV above that top, which can matter more to its rate.", "r²SCAN+rVV10": 0.64, "rev-vdW-DF2": 0.56, "optB88-vdW": 0.57, "HSE06-D3(BJ)": 0.67, "ωB97M-V": 0.78}, {"member": "amorphous WO₃ with 4.1 OH per nm² (a model of tungsten's native oxide)", "note": "O–H* + HfCl₄ → O–HfCl₃* + HCl. D3's coefficients for W switch near these structures, by a step of about 0.12 eV for each such atom, so HSE06-D3(BJ)'s values are less sure.", "r²SCAN+rVV10": 0.46, "rev-vdW-DF2": 0.42, "optB88-vdW": 0.43, "HSE06-D3(BJ)": 0.51, "ωB97M-V": 0.53}, {"member": "bare C54-TiSi₂(001)", "note": "HfCl₄ → HfCl₃* + Cl*. Its product is only a shoulder just past the saddle, and no settled form of it was found. Its top has no imaginary vibration among the atoms that were moved, so it's very flat, or needs more of the face to move. Its saddle is very loose, or another motion's.", "r²SCAN+rVV10": 0.12, "rev-vdW-DF2": 0.07, "optB88-vdW": 0.08}, {"member": "bare Co(0001)", "note": "HfCl₄ → HfCl₃* + Cl*.", "r²SCAN+rVV10": 0.13, "rev-vdW-DF2": 0.12, "optB88-vdW": 0.1}, {"member": "bare CoSi₂(111), ending in a Si–Co–Si trilayer", "note": "HfCl₄ → HfCl₃* + Cl*. Its top has no imaginary vibration among the atoms that were moved, so it's very flat, or needs more of the face to move. One of its bonds parts where no saddle was located, so its saddle is that of another stage.", "r²SCAN+rVV10": 0.06, "rev-vdW-DF2": -0.01, "optB88-vdW": -0.06}, {"member": "bare Cu(100)", "note": "HfCl₄ → HfCl₃* + Cl*.", "r²SCAN+rVV10": 0.35, "rev-vdW-DF2": 0.28, "optB88-vdW": 0.31}, {"member": "bare Cu(110)", "note": "HfCl₄ → HfCl₃* + Cl*. Its saddle is very loose, or another motion's.", "r²SCAN+rVV10": 0.65, "rev-vdW-DF2": 0.57, "optB88-vdW": 0.54}, {"member": "bare Cu(111)", "note": "HfCl₄ → HfCl₃* + Cl*.", "r²SCAN+rVV10": 0.13, "rev-vdW-DF2": 0.08, "optB88-vdW": 0.08}, {"member": "bare Ir(111)", "note": "HfCl₄ → HfCl₃* + Cl*.", "r²SCAN+rVV10": 0.51, "rev-vdW-DF2": 0.43, "optB88-vdW": 0.42}, {"member": "bare Mo(110)", "note": "HfCl₄ → HfCl₃* + Cl*. Its product is only a shoulder just past the saddle, and no settled form of it was found. Its top has no imaginary vibration among the atoms that were moved, so it's very flat, or needs more of the face to move.", "r²SCAN+rVV10": 0.05, "rev-vdW-DF2": 0.04, "optB88-vdW": 0.06}, {"member": "bare NiAl(110)", "note": "HfCl₄ → HfCl₃* + Cl*.", "r²SCAN+rVV10": 0.38, "rev-vdW-DF2": 0.44, "optB88-vdW": 0.45}, {"member": "bare NiSi(010), in the setting Pnma, whose b is the shortest axis", "note": "HfCl₄ → HfCl₃* + Cl*, with further changes of bonds. Its product is only a shoulder just past the saddle, and no settled form of it was found. Bonds other than its own changed too, and the energies include that. The face has rearranged under the bound molecule, in that 2 of its Ni–Si and 1 of its Si–Si bonds parted. The binding includes that, and no barrier to it was searched for.", "r²SCAN+rVV10": 0.49, "rev-vdW-DF2": 0.38, "optB88-vdW": 0.36}, {"member": "bare Pt(111)", "note": "HfCl₄ → HfCl₃* + Cl*.", "r²SCAN+rVV10": 0.32, "rev-vdW-DF2": 0.29, "optB88-vdW": 0.29}, {"member": "bare Rh(111)", "note": "HfCl₄ → HfCl₃* + Cl*.", "r²SCAN+rVV10": 0.21, "rev-vdW-DF2": 0.19, "optB88-vdW": 0.23}, {"member": "bare Ru(0001)", "note": "HfCl₄ → HfCl₃* + Cl*. Its saddle is very loose, or another motion's.", "r²SCAN+rVV10": 0.1, "rev-vdW-DF2": 0.08, "optB88-vdW": 0.13}, {"member": "bare Ru(10-10)", "note": "HfCl₄ → HfCl₃* + Cl*.", "r²SCAN+rVV10": 0.27, "rev-vdW-DF2": 0.24, "optB88-vdW": 0.25}, {"member": "bare RuO₂(110)", "note": "HfCl₄ → HfCl₃* + Cl*.", "r²SCAN+rVV10": 0.14, "rev-vdW-DF2": 0.09, "optB88-vdW": 0.08}, {"member": "bare TiC(100)", "note": "HfCl₄ → HfCl₃* + Cl*.", "r²SCAN+rVV10": 1.75, "rev-vdW-DF2": 1.62, "optB88-vdW": 1.6}, {"member": "bare TiN(100)", "note": "HfCl₄ → HfCl₃* + Cl*.", "r²SCAN+rVV10": 1.63, "rev-vdW-DF2": 1.53, "optB88-vdW": 1.51}, {"member": "bare W(110)", "note": "HfCl₄ → HfCl₃* + Cl*.", "r²SCAN+rVV10": 0.07, "rev-vdW-DF2": 0.12, "optB88-vdW": 0.26}, {"member": "bare amorphous Al₂O₃", "note": "HfCl₄ → HfCl₃* + Cl*. Its top is the highest structure on the lowest way through all that DFT's search calculated, and may be no true saddle.", "r²SCAN+rVV10": 0.13, "rev-vdW-DF2": 0.13, "optB88-vdW": 0.13, "HSE06-D3(BJ)": 0.11, "ωB97M-V": 0.15}, {"member": "bare amorphous HfO₂", "note": "HfCl₄ → HfCl₃* + Cl*. Its top has no imaginary vibration among the atoms that were moved, so it's very flat, or needs more of the face to move. The bound molecule has a bond far longer than in the gas (Hf–Cl, by 22%), so it's only loosely called whole.", "r²SCAN+rVV10": 0.03, "rev-vdW-DF2": 0.03, "optB88-vdW": 0.01, "HSE06-D3(BJ)": 0.04, "ωB97M-V": 0.03}, {"member": "bare cubic TaN(100), distorted", "note": "HfCl₄ → HfCl₃* + Cl*. Its saddle is DFT's version of a proposed path's top, and wasn't joined to the reactants and the product, so a higher one may lie on the way. Our TaN(100) has only three planes, which may be too few. ", "r²SCAN+rVV10": 1.25, "rev-vdW-DF2": 1.21, "optB88-vdW": 1.17}, {"member": "bare tetragonal W₂N(001), of the β-Mo₂N type", "note": "HfCl₄ → HfCl₃* + Cl*.", "r²SCAN+rVV10": 0.83, "rev-vdW-DF2": 0.83, "optB88-vdW": 0.81}, {"member": "bare β-Mo₂N(001)", "note": "HfCl₄ → HfCl₃* + Cl*. Its product is only a shoulder just past the saddle, and no settled form of it was found.", "r²SCAN+rVV10": 0.88, "rev-vdW-DF2": 0.84, "optB88-vdW": 0.84}, {"member": "dried amorphous SiO₂, with strained, exposed Si and 1.4 free OH per nm²", "note": "HfCl₄ → HfCl₃* + Cl*, opening one of the face's Si–O bonds. One of its bonds parts where no saddle was located, so its saddle is that of another stage.", "r²SCAN+rVV10": 0.24, "rev-vdW-DF2": 0.4, "HSE06-D3(BJ)": 0.26, "ωB97M-V": 0.23}, {"member": "hydroxylated hexagonal La₂O₃(0001), with 10.0 OH per nm²", "note": "HfCl₄ → HfCl₃* + Cl*. The face has rearranged under the bound molecule, in that 1 of its La–O and 1 of its O–H bonds parted. The binding includes that, and no barrier to it was searched for.", "r²SCAN+rVV10": 0.74, "rev-vdW-DF2": 0.71, "optB88-vdW": 0.73, "HSE06-D3(BJ)": 0.69, "ωB97M-V": 0.75}, {"member": "hydroxylated monoclinic HfO₂(-111), with 2.3 terminal OH and 2.3 bridging OH per nm²", "note": "O–H* + HfCl₄ → O–HfCl₃* + HCl. Its saddle is very loose, or another motion's. In r²SCAN+rVV10 its products lie 0.71 eV above that top, which can matter more to its rate.", "r²SCAN+rVV10": 0.55, "rev-vdW-DF2": 0.52, "optB88-vdW": 0.5, "HSE06-D3(BJ)": 0.58, "ωB97M-V": 0.6}, {"member": "hydroxylated monoclinic ZrO₂(-111), with 4.5 bridging OH per nm²", "note": "O–H* + HfCl₄ → O–HfCl₃* + HCl. A stretch of its way has no located saddle, and a higher one may lie there. Its top has no imaginary vibration among the atoms that were moved, so it's very flat, or needs more of the face to move. One of its bonds parts where no saddle was located, so its saddle is that of another stage. Its saddle is very loose, or another motion's. In r²SCAN+rVV10 its products lie 0.52 eV above that top, which can matter more to its rate. The face has rearranged under the bound molecule, in that 1 of its Zr–O bonds parted. The binding includes that, and no barrier to it was searched for.", "r²SCAN+rVV10": 1.1, "rev-vdW-DF2": 0.98, "optB88-vdW": 1.03, "HSE06-D3(BJ)": 1.07, "ωB97M-V": 1.29}, {"member": "hydroxylated rutile SnO₂(110), with 4.7 terminal OH and 4.7 bridging OH per nm²", "note": "O–H* + HfCl₄ → O–HfCl₃* + HCl. In r²SCAN+rVV10 its products lie 0.26 eV above that top, which can matter more to its rate.", "r²SCAN+rVV10": 0.88, "rev-vdW-DF2": 0.74, "optB88-vdW": 0.79, "HSE06-D3(BJ)": 0.86}, {"member": "hydroxylated wurtzite ZnO(0001), with 5.6 bridging OH per nm²", "note": "HfCl₄ → HfCl₃* + Cl*. The face has rearranged under the bound molecule, in that 7 of its Zn–O and 1 of its O–H bonds parted. The binding includes that, and no barrier to it was searched for.", "r²SCAN+rVV10": 0.49, "rev-vdW-DF2": 0.48, "optB88-vdW": 0.47, "HSE06-D3(BJ)": 0.53}, {"member": "methylated amorphous SiO₂ (a model of SiOCH), with 2.8 Si–CH₃ and 1.4 OH per nm²", "note": "O–H* + HfCl₄ → O–HfCl₃* + HCl.", "r²SCAN+rVV10": 0.69, "rev-vdW-DF2": 0.59, "optB88-vdW": 0.64, "HSE06-D3(BJ)": 0.69, "ωB97M-V": 0.88}, {"member": "wurtzite CoO(0001) with 5.7 bridging OH per nm² (a model of cobalt's native oxide)", "note": "HfCl₄ → HfCl₃* + Cl*. The face has rearranged under the bound molecule, in that 2 of its Co–O and 1 of its O–H bonds parted. The binding includes that, and no barrier to it was searched for. On the cobalt oxide, rev-vdW-DF2 and optB88-vdW nearly close the slab's gap (to 0.1 and 0.2 eV, against 0.9 in r²SCAN+rVV10 and 2.6 in HSE06-D3(BJ)), so their values there deserve less trust. For two layers' loss by heat they put the products 0.4 to 1.1 eV (18 to 36%) below r²SCAN+rVV10's, where HSE06-D3(BJ) put them 0.3 eV above.", "r²SCAN+rVV10": 0.29, "rev-vdW-DF2": 0.34, "optB88-vdW": 0.34, "HSE06-D3(BJ)": 0.34}, {"member": "α-cristobalite SiO₂(101) with 4.9 Cl per nm²", "note": "HfCl₄ → HfCl₃* + Cl*, opening one of the face's Si–O bonds.", "r²SCAN+rVV10": 2.44, "rev-vdW-DF2": 2.44, "optB88-vdW": 2.44, "HSE06-D3(BJ)": 2.49, "ωB97M-V": 2.35}, {"member": "α-cristobalite SiO₂(101) with 4.9 NH₂ per nm²", "note": "N–H* + HfCl₄ → N–HfCl₃* + HCl. In r²SCAN+rVV10 its products lie 0.26 eV above that top, which can matter more to its rate.", "r²SCAN+rVV10": 1.18, "rev-vdW-DF2": 1.14, "optB88-vdW": 1.21, "HSE06-D3(BJ)": 1.2, "ωB97M-V": 1.32}, {"member": "α-cristobalite SiO₂(101) with 4.9 OCH₃ per nm²", "note": "OMe* + HfCl₄ → Cl* + HfCl₃(OMe).", "r²SCAN+rVV10": 1.39, "rev-vdW-DF2": 1.3, "optB88-vdW": 1.36, "HSE06-D3(BJ)": 1.4, "ωB97M-V": 1.41}, {"member": "α-cristobalite SiO₂(101) with 4.9 Si–H per nm²", "note": "Si–H* + HfCl₄ → Si–Cl* + HfHCl₃. In r²SCAN+rVV10 its products lie 0.41 eV above that top, which can matter more to its rate.", "r²SCAN+rVV10": 1.05, "rev-vdW-DF2": 1.14, "optB88-vdW": 1.16, "HSE06-D3(BJ)": 1.07, "ωB97M-V": 1.05}, {"member": "α-cristobalite SiO₂(101) with 4.9 single silanols per nm²", "note": "O–H* + HfCl₄ → O–HfCl₃* + HCl. In r²SCAN+rVV10 its products lie 0.33 eV above that top, which can matter more to its rate.", "rev-vdW-DF2": 0.3, "HSE06-D3(BJ)": 0.31, "ωB97M-V": 0.53}, {"member": "β-Si₃N₄(0001) with 6.0 Cl and 6.0 NH per nm²", "note": "HfCl₄ → HfCl₄, which only trades Cl with the face, and is left with no bond to it. Its product is a neutral HfCl₄ with no bond to the face, which could desorb. That wasn't calculated, so its rate isn't that of anything's staying, and leaves out any escape before that product falls back.", "r²SCAN+rVV10": 1.67, "rev-vdW-DF2": 1.59, "optB88-vdW": 1.58, "HSE06-D3(BJ)": 1.71, "ωB97M-V": 1.7}, {"member": "β-Si₃N₄(0001) with 6.0 OH and 6.0 NH per nm²", "note": "O–H* + HfCl₄ → O–HfCl₃* + HCl. Another proposed path, which might be lower, came to nothing in DFT. One of the face's protons moved to, or well towards, another atom under the bound molecule. The binding includes that, and no barrier to it was searched for.", "r²SCAN+rVV10": 1.61, "rev-vdW-DF2": 1.55, "optB88-vdW": 1.58, "HSE06-D3(BJ)": 1.68, "ωB97M-V": 1.64}, {"member": "β-Si₃N₄(0001) with 6.0 Si–H and 6.0 NH per nm²", "note": "Si–H* + HfCl₄ → Si–Cl* + HfHCl₃.", "r²SCAN+rVV10": 1.59, "rev-vdW-DF2": 1.56, "optB88-vdW": 1.64, "HSE06-D3(BJ)": 1.53, "ωB97M-V": 1.61}, {"member": "θ-TaN(0001), with a full layer of NH in the places of the next N", "note": "N–H* + HfCl₄ → N–HfCl₃* + HCl. ", "r²SCAN+rVV10": 0.44, "rev-vdW-DF2": 0.42, "optB88-vdW": 0.47}]}, {"quantity": "the fastest reaction's effective free-energy barrier G at 250 °C and 10 Pa, in eV, such that its rate for a site is (kT/h) exp(−G/kT)"}]}